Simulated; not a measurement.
{"formula": "Zr2SeS3", "space_group": "C2/m", "property": "band gap under pressure", "method": {"name": "r²SCAN+rVV10, from cells of slightly less and more volume with the shape and atoms relaxed, at 0 K", "program": "dft", "known_error": "In our tests of r²SCAN on nine mostly stiff crystals without moments, the gap's dE/d ln V was on average 1.0 eV from the measured one and its dE/dP 7 meV per GPa, though a soft crystal's error per GPa can be many times that."}, "notes": ["Its molecules, chains or layers are only weakly bound to one another, so the modulus, and any slope per GPa, is rough."], "caution": "The crystal's structure or ground state is in some doubt; see the notes after the results.", "structure": {"cell": {"a": 16.075, "b": 3.707, "c": 12.832, "beta": 130.54}, "sites": [["Zr", "4i", 0.2457, 0, 0.1206], ["Zr", "4i", 0.2528, 0, 0.626], ["Se", "4i", 0.1209, 0, 0.6865], ["S", "4i", 0.1314, 0, 0.1949], ["S", "4i", 0.3677, 0, 0.0549], ["S", "4i", 0.3662, 0, 0.5518]], "relaxed_in": "r²SCAN+rVV10", "starting_structure": "a calculated one from the Alexandria database"}, "values": {"gap_slope_with_pressure_meV_per_GPa": -114, "gap_slope_with_log_volume_eV": 2.88, "least_direct_gap_slope_with_log_volume_eV": 2.21, "hydrostatic_bulk_modulus_GPa": 25.3}, "ground_state": {"method": "r²SCAN+rVV10", "program": "dft", "energy_above_hull_meV_per_atom": 10, "band_gap_eV": 0.92, "magnetic_order": "none"}, "notes_on_the_results": {"notes": ["With 2% less and more volume (steps of 0.02 in ln V), and the shape and atoms relaxed, the pressure changes by +0.57 and −0.44 GPa, which is a bulk modulus of 25.3 GPa. Each 1% of volume changes a by 0.41%, b by 0.11% and c by 0.11%, and the angles too.", "The r²SCAN+rVV10 gap changes by −59 meV when squeezed and by +56 meV when stretched, so dE/d ln V is 2.88 eV and dE/dP is −113.8 meV per GPa.", "The least direct gap changes by −45 meV when squeezed and by +43 meV when stretched, so its dE/d ln V is 2.21 eV and its dE/dP is −87.4 meV per GPa.", "The remaining notes are on the crystal's structure and ground state.", "At its size, the gap in r²SCAN+rVV10 is typically 20 to 40% too narrow, by our tests, and can be under half the real one."]}, "run_times": {"this_property": ["r²SCAN+rVV10 relaxation in a fixed cell, 7 runs (12 atoms, 135 k-points): from 13 s (1 step) to 29 s (5 steps) on 16 vCPUs (AMD EPYC), summing to 2.1 min.", "r²SCAN+rVV10 single point with band energies, 3 runs (12 atoms, bands at 60 k-points): from 8 s to 14 s (both of those: 80 k-points) on 16 vCPUs (AMD EPYC), summing to 31 s.", "Together these used 41 vCPU-minutes."]}}